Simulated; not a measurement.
{"material": "amorphous Si₀.₈P₀.₂O₂.₁ on 4H-SiC", "family": "amorphous insulators on GaN and silicon carbide", "design": {"channel": "4H-SiC", "host": "Si", "guest": "P", "share": 0.2, "nitrogen": 0}, "what": "one periodic stack of amorphous Si₀.₈P₀.₂O₂.₁ and 4H-SiC(0001), with two interfaces", "formula": "C120H24O75P6Si144", "method": "Quenched from the melt with the learned potential PET-MAD, and partly relaxed in r²SCAN with the channel's inner planes held. The barriers use this stack's line-up, HSE06 edges for the channel, and dielectric-dependent PBE0 edges for the vibrating glass. The channel is two mirrored halves, whose backs are capped with hydrogen and face each other across a gap.", "check_against_measurements": {"summary": "Barriers for holes were compared with 18 photoemission values from three groups, mostly of simple oxides on GaN. A change of insulator within one group's values was 0.63 eV off, against 1.03 eV for predicting no change, but among the metal oxides alone it was hardly better than predicting no change. Barriers for electrons failed the same check (1.6 eV off, no better than no change), and oxynitrides, the interface's own dipole and the other properties are unchecked.", "properties": {"barrier for holes": {"bar": "missed, with an error in a change of 0.63 eV, where 0.5 was allowed and predicting no change gives 1.03", "least_change_taken_as_resolved": "0.65 eV"}}, "failed": {"barrier for electrons": "an error in a change of 1.63 eV, against a bar of 0.50 and 1.60 for predicting no change"}}, "known_limit": "Against 12 measured cases on GaN and SiC, ten of this method's conduction edges were within about 0.8 eV, as often high as low. MgO's was about 3 eV too low, and that of an oxide of Al and Ti 1.5 eV too high. So a change in the barrier for electrons between insulators was no better than predicting none.", "caveats": ["By our own rule, a cell is partly crystallised if its cations' strongest Bragg peak is over half a perfect crystal's. Glassy ones have 0.15 to 0.4 of it, and some lie between.", "The hybrid's gaps of these glasses can miss those of real films by about 2 eV either way. Silica's is 9.9 eV against a measured 8.9 (Afanas'ev and Stesmans, 2000), and MgO's barriers on GaN are 2.3 eV for holes and 0.1 for electrons, against a measured 1.2 and 2.8 (Supardan and colleagues, 2019)."], "against_photoemission": "This very pair wasn't compared. In the check's SiO₂ on 4H-SiC, the insulator's conduction edge over the channel's valence edge is 0.13 eV above one group's measured value, and the barrier for holes is 0.88 eV above one group's measured value. This design may miss by another amount.", "quench_ps": 13.8, "partly_crystallised": false, "strongest_bragg_peak_of_the_cations": 0.269, "barriers_ev": {"electrons": 3.834, "holes": 2.256}, "r2scan_gap_at_one_k_point_ev": 2.522, "largest_force_left_ev_angstrom": 0.041, "structure_from_learned_potential": {"lattice_angstrom": [[9.228, 5.328, 0.0], [-9.228, 5.328, 0.0], [0.0, 0.0, 43.293]], "sites_fractional": [["Si", 0.9999, 0.5062, 0.6307], ["Si", 0.1772, 0.8411, 0.6354], ["Si", 0.0047, 0.0129, 0.6374], ["Si", 0.1626, 0.3425, 0.6344], ["Si", 0.3319, 0.6736, 0.6334], ["Si", 0.3368, 0.1744, 0.6327], ["Si", 0.4985, 0.5013, 0.6308], ["Si", 0.6583, 0.827, 0.6356], ["Si", 0.5053, 0.0151, 0.6326], ["Si", 0.6693, 0.3423, 0.6311], ["Si", 0.838, 0.6775, 0.6327], ["Si", 0.834, 0.1738, 0.6318], ["C", 0.1676, 0.6734, 0.6183], ["C", 0.3353, 0.0066, 0.6183], ["C", 0.1684, 0.176, 0.6206], ["C", 0.3315, 0.5061, 0.6191], ["C", 0.5006, 0.8412, 0.6201], ["C", 0.5005, 0.3374, 0.6168], ["C", 0.6672, 0.6701, 0.6181], ["C", 0.8306, 0.9996, 0.6218], ["C", 0.6702, 0.175, 0.617], ["C", 0.8347, 0.509, 0.618], ["C", 0.009, 0.8456, 0.6211], ["C", 0.9999, 0.3384, 0.6166], ["Si", 0.1671, 0.6682, 0.5748], ["Si", 0.3331, 0.0006, 0.5749], ["Si", 0.1665, 0.1681, 0.5758], ["Si", 0.3321, 0.5007, 0.5751], ["Si", 0.5004, 0.8349, 0.5755], ["Si", 0.4998, 0.3336, 0.574], ["Si", 0.667, 0.6676, 0.5747], ["Si", 0.8327, 0.999, 0.5761], ["Si", 0.6672, 0.1678, 0.5742], ["Si", 0.8333, 0.5014, 0.5745], ["Si", 0.0025, 0.8366, 0.576], ["Si", 0.0002, 0.334, 0.5741], ["C", 0.1667, 0.5, 0.5604], ["C", 0.3333, 0.8333, 0.5604], ["C", 0.1667, 1.0, 0.5604], ["C", 0.3333, 0.3333, 0.5604], ["C", 0.5, 0.6667, 0.5604], ["C", 0.5, 0.1667, 0.5604], ["C", 0.6667, 0.5, 0.5604], ["C", 0.8333, 0.8333, 0.5604], ["C", 0.6667, 1.0, 0.5604], ["C", 0.8333, 0.3333, 0.5604], ["C", 0.0, 0.6667, 0.5604], ["C", 0.0, 0.1667, 0.5604], ["Si", 0.1667, 0.5, 0.5167], ["Si", 0.3333, 0.8333, 0.5167], ["Si", 0.1667, 1.0, 0.5167], ["Si", 0.3333, 0.3333, 0.5167], ["Si", 0.5, 0.6667, 0.5167], ["Si", 0.5, 0.1667, 0.5167], ["Si", 0.6667, 0.5, 0.5167], ["Si", 0.8333, 0.8333, 0.5167], ["Si", 0.6667, 1.0, 0.5167], ["Si", 0.8333, 0.3333, 0.5167], ["Si", 0.0, 0.6667, 0.5167], ["Si", 0.0, 0.1667, 0.5167], ["C", 0.1667, 0.6667, 0.5021], ["C", 0.3333, 0.0, 0.5021], ["C", 0.1667, 0.1667, 0.5021], ["C", 0.3333, 0.5, 0.5021], ["C", 0.5, 0.8333, 0.5021], ["C", 0.5, 0.3333, 0.5021], ["C", 0.6667, 0.6667, 0.5021], ["C", 0.8333, 0.0, 0.5021], ["C", 0.6667, 0.1667, 0.5021], ["C", 0.8333, 0.5, 0.5021], ["C", 0.0, 0.8333, 0.5021], ["C", 0.0, 0.3333, 0.5021], ["Si", 0.1667, 0.6667, 0.4585], ["Si", 0.3333, 0.0, 0.4585], ["Si", 0.1667, 0.1667, 0.4585], ["Si", 0.3333, 0.5, 0.4585], ["Si", 0.5, 0.8333, 0.4585], ["Si", 0.5, 0.3333, 0.4585], ["Si", 0.6667, 0.6667, 0.4585], ["Si", 0.8333, 0.0, 0.4585], ["Si", 0.6667, 0.1667, 0.4585], ["Si", 0.8333, 0.5, 0.4585], ["Si", 0.0, 0.8333, 0.4585], ["Si", 0.0, 0.3333, 0.4585], ["C", 1.0, 0.5, 0.4441], ["C", 0.1667, 0.8333, 0.4441], ["C", 0.0, 0.0, 0.4441], ["C", 0.1667, 0.3333, 0.4441], ["C", 0.3333, 0.6667, 0.4441], ["C", 0.3333, 0.1667, 0.4441], ["C", 0.5, 0.5, 0.4441], ["C", 0.6667, 0.8333, 0.4441], ["C", 0.5, 1.0, 0.4441], ["C", 0.6667, 0.3333, 0.4441], ["C", 0.8333, 0.6667, 0.4441], ["C", 0.8333, 0.1667, 0.4441], ["Si", 1.0, 0.5, 0.4004], ["Si", 0.1667, 0.8333, 0.4004], ["Si", 0.0, 0.0, 0.4004], ["Si", 0.1667, 0.3333, 0.4004], ["Si", 0.3333, 0.6667, 0.4004], ["Si", 0.3333, 0.1667, 0.4004], ["Si", 0.5, 0.5, 0.4004], ["Si", 0.6667, 0.8333, 0.4004], ["Si", 0.5, 1.0, 0.4004], ["Si", 0.6667, 0.3333, 0.4004], ["Si", 0.8333, 0.6667, 0.4004], ["Si", 0.8333, 0.1667, 0.4004], ["C", 0.1667, 0.6667, 0.3858], ["C", 0.3333, 0.0, 0.3858], ["C", 0.1667, 0.1667, 0.3858], ["C", 0.3333, 0.5, 0.3858], ["C", 0.5, 0.8333, 0.3858], ["C", 0.5, 0.3333, 0.3858], ["C", 0.6667, 0.6667, 0.3858], ["C", 0.8333, 0.0, 0.3858], ["C", 0.6667, 0.1667, 0.3858], ["C", 0.8333, 0.5, 0.3858], ["C", 0.0, 0.8333, 0.3858], ["C", 0.0, 0.3333, 0.3858], ["H", 0.1667, 0.6667, 0.3611], ["H", 0.3333, 0.0, 0.3611], ["H", 0.1667, 0.1667, 0.3611], ["H", 0.3333, 0.5, 0.3611], ["H", 0.5, 0.8333, 0.3611], ["H", 0.5, 0.3333, 0.3611], ["H", 0.6667, 0.6667, 0.3611], ["H", 0.8333, 0.0, 0.3611], ["H", 0.6667, 0.1667, 0.3611], ["H", 0.8333, 0.5, 0.3611], ["H", 0.0, 0.8333, 0.3611], ["H", 0.0, 0.3333, 0.3611], ["Si", 0.9845, 0.4876, 0.0014], ["Si", 0.162, 0.8286, 0.9973], ["Si", 0.0005, 0.9998, 0.9986], ["Si", 0.1691, 0.3322, 0.0024], ["Si", 0.3197, 0.6534, 0.9985], ["Si", 0.3335, 0.1696, 0.0012], ["Si", 0.5013, 0.5025, 0.0016], ["Si", 0.6613, 0.8244, 0.9991], ["Si", 0.5116, 0.997, 0.9988], ["Si", 0.6596, 0.3317, 0.0018], ["Si", 0.8266, 0.6653, 0.0003], ["Si", 0.8409, 0.1665, 0.0015], ["C", 0.1575, 0.6613, 0.0129], ["C", 0.3361, 0.9981, 0.0107], ["C", 0.165, 0.1628, 0.0148], ["C", 0.3336, 0.4993, 0.0155], ["C", 0.4927, 0.8241, 0.013], ["C", 0.4965, 0.3328, 0.0161], ["C", 0.6652, 0.666, 0.0166], ["C", 0.8305, 0.9941, 0.0134], ["C", 0.6703, 0.1682, 0.0142], ["C", 0.8254, 0.4989, 0.0153], ["C", 0.9991, 0.8324, 0.0128], ["C", 0.0027, 0.3327, 0.0166], ["Si", 0.1651, 0.666, 0.0575], ["Si", 0.3339, 0.9992, 0.0571], ["Si", 0.1661, 0.1657, 0.0585], ["Si", 0.3338, 0.5007, 0.0587], ["Si", 0.4983, 0.831, 0.0575], ["Si", 0.4995, 0.3336, 0.0591], ["Si", 0.6665, 0.6668, 0.059], ["Si", 0.8329, 0.9984, 0.0578], ["Si", 0.6673, 0.167, 0.0582], ["Si", 0.8317, 0.5, 0.0587], ["Si", 1.0, 0.8333, 0.0575], ["Si", 0.0007, 0.3336, 0.0592], ["C", 0.1667, 0.5, 0.0726], ["C", 0.3333, 0.8333, 0.0726], ["C", 0.1667, 1.0, 0.0726], ["C", 0.3333, 0.3333, 0.0726], ["C", 0.5, 0.6667, 0.0726], ["C", 0.5, 0.1667, 0.0726], ["C", 0.6667, 0.5, 0.0726], ["C", 0.8333, 0.8333, 0.0726], ["C", 0.6667, 1.0, 0.0726], ["C", 0.8333, 0.3333, 0.0726], ["C", 0.0, 0.6667, 0.0726], ["C", 0.0, 0.1667, 0.0726], ["Si", 0.1667, 0.5, 0.1163], ["Si", 0.3333, 0.8333, 0.1163], ["Si", 0.1667, 1.0, 0.1163], ["Si", 0.3333, 0.3333, 0.1163], ["Si", 0.5, 0.6667, 0.1163], ["Si", 0.5, 0.1667, 0.1163], ["Si", 0.6667, 0.5, 0.1163], ["Si", 0.8333, 0.8333, 0.1163], ["Si", 0.6667, 1.0, 0.1163], ["Si", 0.8333, 0.3333, 0.1163], ["Si", 0.0, 0.6667, 0.1163], ["Si", 0.0, 0.1667, 0.1163], ["C", 0.1667, 0.6667, 0.1309], ["C", 0.3333, 0.0, 0.1309], ["C", 0.1667, 0.1667, 0.1309], ["C", 0.3333, 0.5, 0.1309], ["C", 0.5, 0.8333, 0.1309], ["C", 0.5, 0.3333, 0.1309], ["C", 0.6667, 0.6667, 0.1309], ["C", 0.8333, 0.0, 0.1309], ["C", 0.6667, 0.1667, 0.1309], ["C", 0.8333, 0.5, 0.1309], ["C", 0.0, 0.8333, 0.1309], ["C", 0.0, 0.3333, 0.1309], ["Si", 0.1667, 0.6667, 0.1745], ["Si", 0.3333, 0.0, 0.1745], ["Si", 0.1667, 0.1667, 0.1745], ["Si", 0.3333, 0.5, 0.1745], ["Si", 0.5, 0.8333, 0.1745], ["Si", 0.5, 0.3333, 0.1745], ["Si", 0.6667, 0.6667, 0.1745], ["Si", 0.8333, 0.0, 0.1745], ["Si", 0.6667, 0.1667, 0.1745], ["Si", 0.8333, 0.5, 0.1745], ["Si", 0.0, 0.8333, 0.1745], ["Si", 0.0, 0.3333, 0.1745], ["C", 1.0, 0.5, 0.1889], ["C", 0.1667, 0.8333, 0.1889], ["C", 0.0, 0.0, 0.1889], ["C", 0.1667, 0.3333, 0.1889], ["C", 0.3333, 0.6667, 0.1889], ["C", 0.3333, 0.1667, 0.1889], ["C", 0.5, 0.5, 0.1889], ["C", 0.6667, 0.8333, 0.1889], ["C", 0.5, 1.0, 0.1889], ["C", 0.6667, 0.3333, 0.1889], ["C", 0.8333, 0.6667, 0.1889], ["C", 0.8333, 0.1667, 0.1889], ["Si", 1.0, 0.5, 0.2326], ["Si", 0.1667, 0.8333, 0.2326], ["Si", 0.0, 0.0, 0.2326], ["Si", 0.1667, 0.3333, 0.2326], ["Si", 0.3333, 0.6667, 0.2326], ["Si", 0.3333, 0.1667, 0.2326], ["Si", 0.5, 0.5, 0.2326], ["Si", 0.6667, 0.8333, 0.2326], ["Si", 0.5, 1.0, 0.2326], ["Si", 0.6667, 0.3333, 0.2326], ["Si", 0.8333, 0.6667, 0.2326], ["Si", 0.8333, 0.1667, 0.2326], ["C", 0.1667, 0.6667, 0.2472], ["C", 0.3333, 0.0, 0.2472], ["C", 0.1667, 0.1667, 0.2472], ["C", 0.3333, 0.5, 0.2472], ["C", 0.5, 0.8333, 0.2472], ["C", 0.5, 0.3333, 0.2472], ["C", 0.6667, 0.6667, 0.2472], ["C", 0.8333, 0.0, 0.2472], ["C", 0.6667, 0.1667, 0.2472], ["C", 0.8333, 0.5, 0.2472], ["C", 0.0, 0.8333, 0.2472], ["C", 0.0, 0.3333, 0.2472], ["H", 0.1667, 0.6667, 0.2719], ["H", 0.3333, 0.0, 0.2719], ["H", 0.1667, 0.1667, 0.2719], ["H", 0.3333, 0.5, 0.2719], ["H", 0.5, 0.8333, 0.2719], ["H", 0.5, 0.3333, 0.2719], ["H", 0.6667, 0.6667, 0.2719], ["H", 0.8333, 0.0, 0.2719], ["H", 0.6667, 0.1667, 0.2719], ["H", 0.8333, 0.5, 0.2719], ["H", 0.0, 0.8333, 0.2719], ["H", 0.0, 0.3333, 0.2719], ["O", 0.6652, 0.3678, 0.7703], ["O", 0.6554, 0.7953, 0.9618], ["O", 0.9517, 0.1341, 0.7329], ["Si", 0.0026, 0.038, 0.7131], ["O", 0.6534, 0.0097, 0.8443], ["O", 0.4455, 0.8867, 0.7145], ["O", 0.414, 0.581, 0.7168], ["O", 0.3505, 0.2039, 0.9628], ["O", 0.1522, 0.0646, 0.7286], ["O", 0.2011, 0.3435, 0.8653], ["O", 0.8478, 0.5, 0.8171], ["Si", 0.9829, 0.3508, 0.6836], ["O", 0.8717, 0.8755, 0.7175], ["O", 0.3286, 0.6823, 0.6713], ["Si", 0.8349, 0.4302, 0.7826], ["O", 0.8557, 0.9788, 0.9165], ["P", 0.5871, 0.7296, 0.7768], ["Si", 0.9198, 0.6546, 0.8369], ["O", 0.3632, 0.1826, 0.6703], ["O", 0.9439, 0.6796, 0.722], ["O", 0.6229, 0.32, 0.9634], ["O", 0.3294, 0.1893, 0.8681], ["Si", 0.3169, 0.5092, 0.8771], ["O", 0.0529, 0.3883, 0.9234], ["Si", 0.9925, 0.9661, 0.8174], ["Si", 0.226, 0.7501, 0.869], ["O", 0.1321, 0.3509, 0.6721], ["O", 0.9795, 0.6166, 0.923], ["O", 0.7498, 0.2235, 0.9232], ["Si", 0.6598, 0.6562, 0.946], ["O", 0.9243, 0.4362, 0.9665], ["O", 0.9817, 0.565, 0.7678], ["Si", 0.4995, 0.2848, 0.8753], ["O", 0.8482, 0.9791, 0.813], ["O", 0.5592, 0.9621, 0.9005], ["Si", 0.5077, 0.2842, 0.7532], ["O", 0.8038, 0.6641, 0.963], ["O", 0.1045, 0.0485, 0.7896], ["Si", 0.0695, 0.6999, 0.7451], ["O", 0.0232, 0.8716, 0.9163], ["P", 0.5487, 0.951, 0.7433], ["O", 0.4752, 0.5825, 0.8638], ["Si", 0.8354, 0.7183, 0.7061], ["O", 0.8546, 0.2865, 0.7747], ["O", 0.5156, 0.0542, 0.6697], ["O", 0.8471, 0.6955, 0.6695], ["Si", 0.5133, 0.1968, 0.684], ["O", 0.6919, 0.087, 0.7318], ["O", 0.9326, 0.3515, 0.7184], ["O", 0.4644, 0.1016, 0.9309], ["O", 0.0798, 0.6955, 0.8501], ["O", 0.0631, 0.0549, 0.8497], ["P", 0.086, 0.7691, 0.9256], ["O", 0.2482, 0.613, 0.8727], ["O", 0.6224, 0.7801, 0.673], ["Si", 0.8604, 0.2137, 0.7418], ["O", 0.6552, 0.3356, 0.6687], ["O", 0.0295, 0.0173, 0.9609], ["O", 0.5203, 0.5161, 0.9639], ["O", 0.156, 0.8597, 0.7611], ["Si", 0.6017, 0.068, 0.9292], ["P", 0.3638, 0.479, 0.7461], ["Si", 0.1761, 0.1828, 0.8715], ["O", 0.8774, 0.1764, 0.9649], ["O", 0.8187, 0.6443, 0.865], ["O", 0.5877, 0.4397, 0.8613], ["O", 0.6557, 0.6403, 0.9099], ["O", 0.6666, 0.6157, 0.7136], ["O", 0.2771, 0.6128, 0.9615], ["Si", 0.5314, 0.009, 0.8659], ["O", 0.2129, 0.8427, 0.6733], ["P", 0.9978, 0.002, 0.9249], ["P", 0.485, 0.2455, 0.9427], ["O", 0.4853, 0.9762, 0.7707], ["O", 0.4268, 0.5954, 0.7735], ["Si", 0.9019, 0.3095, 0.9421], ["O", 0.7075, 0.7909, 0.8571], ["O", 0.5016, 0.3322, 0.9139], ["O", 0.9957, 0.4964, 0.6683], ["O", 0.2185, 0.8177, 0.9036], ["Si", 0.2126, 0.4628, 0.9404], ["Si", 0.548, 0.6255, 0.6926], ["O", 0.559, 0.1737, 0.8693], ["O", 0.5686, 0.7988, 0.8064], ["Si", 0.1976, 0.03, 0.7623], ["O", 0.5236, 0.219, 0.7204], ["O", 0.957, 0.8002, 0.8172], ["O", 0.158, 0.8281, 0.9588], ["O", 0.4582, 0.4055, 0.7468], ["O", 0.8489, 0.2005, 0.6691], ["O", 0.0194, 0.0453, 0.6749], ["O", 0.1276, 0.136, 0.9087], ["O", 0.6021, 0.8349, 0.7488], ["O", 0.4886, 0.4942, 0.6681], ["Si", 0.2923, 0.776, 0.6959], ["Si", 0.6975, 0.8935, 0.832], ["O", 0.1865, 0.6833, 0.7237], ["O", 0.1862, 0.3376, 0.9652], ["O", 0.369, 0.8905, 0.855], ["O", 0.3664, 0.1512, 0.7696], ["O", 0.7016, 0.693, 0.7767], ["Si", 0.6508, 0.6214, 0.871], ["O", 0.3289, 0.4917, 0.9145], ["O", 0.2084, 0.3861, 0.7492], ["O", 0.5712, 0.9972, 0.9635]]}, "structure_after_r2scan": {"lattice_angstrom": [[9.228, 5.328, 0.0], [-9.228, 5.328, 0.0], [0.0, 0.0, 43.293]], "sites_fractional": [["Si", 0.9995, 0.5029, 0.6309], ["Si", 0.1769, 0.8376, 0.6353], ["Si", 0.0043, 0.009, 0.6371], ["Si", 0.1628, 0.3393, 0.6341], ["Si", 0.3324, 0.6706, 0.6331], ["Si", 0.3369, 0.1717, 0.6327], ["Si", 0.4989, 0.499, 0.6306], ["Si", 0.6589, 0.8248, 0.6354], ["Si", 0.5049, 0.0117, 0.6325], ["Si", 0.6687, 0.3394, 0.631], ["Si", 0.8379, 0.6743, 0.6326], ["Si", 0.8336, 0.1709, 0.6317], ["C", 0.1673, 0.6699, 0.6184], ["C", 0.3348, 0.0037, 0.6183], ["C", 0.1683, 0.1729, 0.6206], ["C", 0.332, 0.5035, 0.6189], ["C", 0.5009, 0.8388, 0.62], ["C", 0.5004, 0.3354, 0.6167], ["C", 0.6677, 0.668, 0.618], ["C", 0.8309, 0.9975, 0.6218], ["C", 0.6701, 0.1723, 0.617], ["C", 0.8348, 0.5064, 0.6181], ["C", 0.0085, 0.8426, 0.6211], ["C", 0.9998, 0.3359, 0.6166], ["Si", 0.1668, 0.6675, 0.5749], ["Si", 0.333, 0.0001, 0.575], ["Si", 0.1667, 0.1676, 0.5758], ["Si", 0.332, 0.5002, 0.5751], ["Si", 0.5005, 0.8346, 0.5755], ["Si", 0.4998, 0.3333, 0.5741], ["Si", 0.6671, 0.6672, 0.5748], ["Si", 0.8326, 0.9984, 0.5762], ["Si", 0.6672, 0.1674, 0.5743], ["Si", 0.8332, 0.5009, 0.5746], ["Si", 0.0027, 0.836, 0.5761], ["Si", 0.0002, 0.3337, 0.5742], ["C", 0.1667, 0.5, 0.5604], ["C", 0.3333, 0.8333, 0.5604], ["C", 0.1667, 1.0, 0.5604], ["C", 0.3333, 0.3333, 0.5604], ["C", 0.5, 0.6667, 0.5604], ["C", 0.5, 0.1667, 0.5604], ["C", 0.6667, 0.5, 0.5604], ["C", 0.8333, 0.8333, 0.5604], ["C", 0.6667, 1.0, 0.5604], ["C", 0.8333, 0.3333, 0.5604], ["C", 0.0, 0.6667, 0.5604], ["C", 0.0, 0.1667, 0.5604], ["Si", 0.1667, 0.5, 0.5167], ["Si", 0.3333, 0.8333, 0.5167], ["Si", 0.1667, 1.0, 0.5167], ["Si", 0.3333, 0.3333, 0.5167], ["Si", 0.5, 0.6667, 0.5167], ["Si", 0.5, 0.1667, 0.5167], ["Si", 0.6667, 0.5, 0.5167], ["Si", 0.8333, 0.8333, 0.5167], ["Si", 0.6667, 1.0, 0.5167], ["Si", 0.8333, 0.3333, 0.5167], ["Si", 0.0, 0.6667, 0.5167], ["Si", 0.0, 0.1667, 0.5167], ["C", 0.1667, 0.6667, 0.5021], ["C", 0.3333, 0.0, 0.5021], ["C", 0.1667, 0.1667, 0.5021], ["C", 0.3333, 0.5, 0.5021], ["C", 0.5, 0.8333, 0.5021], ["C", 0.5, 0.3333, 0.5021], ["C", 0.6667, 0.6667, 0.5021], ["C", 0.8333, 0.0, 0.5021], ["C", 0.6667, 0.1667, 0.5021], ["C", 0.8333, 0.5, 0.5021], ["C", 0.0, 0.8333, 0.5021], ["C", 0.0, 0.3333, 0.5021], ["Si", 0.1667, 0.6667, 0.4585], ["Si", 0.3333, 0.0, 0.4585], ["Si", 0.1667, 0.1667, 0.4585], ["Si", 0.3333, 0.5, 0.4585], ["Si", 0.5, 0.8333, 0.4585], ["Si", 0.5, 0.3333, 0.4585], ["Si", 0.6667, 0.6667, 0.4585], ["Si", 0.8333, 0.0, 0.4585], ["Si", 0.6667, 0.1667, 0.4585], ["Si", 0.8333, 0.5, 0.4585], ["Si", 0.0, 0.8333, 0.4585], ["Si", 0.0, 0.3333, 0.4585], ["C", 1.0, 0.5, 0.4441], ["C", 0.1667, 0.8333, 0.4441], ["C", 0.0, 0.0, 0.4441], ["C", 0.1667, 0.3333, 0.4441], ["C", 0.3333, 0.6667, 0.4441], ["C", 0.3333, 0.1667, 0.4441], ["C", 0.5, 0.5, 0.4441], ["C", 0.6667, 0.8333, 0.4441], ["C", 0.5, 1.0, 0.4441], ["C", 0.6667, 0.3333, 0.4441], ["C", 0.8333, 0.6667, 0.4441], ["C", 0.8333, 0.1667, 0.4441], ["Si", 1.0, 0.5, 0.4004], ["Si", 0.1667, 0.8333, 0.4004], ["Si", 0.0, 0.0, 0.4004], ["Si", 0.1667, 0.3333, 0.4004], ["Si", 0.3333, 0.6667, 0.4004], ["Si", 0.3333, 0.1667, 0.4004], ["Si", 0.5, 0.5, 0.4004], ["Si", 0.6667, 0.8333, 0.4004], ["Si", 0.5, 1.0, 0.4004], ["Si", 0.6667, 0.3333, 0.4004], ["Si", 0.8333, 0.6667, 0.4004], ["Si", 0.8333, 0.1667, 0.4004], ["C", 0.1667, 0.6667, 0.3858], ["C", 0.3333, 0.0, 0.3858], ["C", 0.1667, 0.1667, 0.3858], ["C", 0.3333, 0.5, 0.3858], ["C", 0.5, 0.8333, 0.3858], ["C", 0.5, 0.3333, 0.3858], ["C", 0.6667, 0.6667, 0.3858], ["C", 0.8333, 0.0, 0.3858], ["C", 0.6667, 0.1667, 0.3858], ["C", 0.8333, 0.5, 0.3858], ["C", 0.0, 0.8333, 0.3858], ["C", 0.0, 0.3333, 0.3858], ["H", 0.1667, 0.6667, 0.3611], ["H", 0.3333, 0.0, 0.3611], ["H", 0.1667, 0.1667, 0.3611], ["H", 0.3333, 0.5, 0.3611], ["H", 0.5, 0.8333, 0.3611], ["H", 0.5, 0.3333, 0.3611], ["H", 0.6667, 0.6667, 0.3611], ["H", 0.8333, 0.0, 0.3611], ["H", 0.6667, 0.1667, 0.3611], ["H", 0.8333, 0.5, 0.3611], ["H", 0.0, 0.8333, 0.3611], ["H", 0.0, 0.3333, 0.3611], ["Si", 0.9845, 0.4853, 0.0011], ["Si", 0.1625, 0.826, 0.9973], ["Si", 0.001, 0.9975, 0.9984], ["Si", 0.1689, 0.3302, 0.0021], ["Si", 0.3197, 0.6511, 0.9982], ["Si", 0.3332, 0.1672, 0.0008], ["Si", 0.5015, 0.5, 0.0013], ["Si", 0.6611, 0.8223, 0.9987], ["Si", 0.5114, 0.995, 0.9987], ["Si", 0.6596, 0.3288, 0.0016], ["Si", 0.8271, 0.6635, 0.0002], ["Si", 0.8406, 0.1642, 0.001], ["C", 0.1577, 0.6591, 0.0128], ["C", 0.3359, 0.9962, 0.0106], ["C", 0.165, 0.1611, 0.0146], ["C", 0.3338, 0.4973, 0.0153], ["C", 0.4927, 0.8221, 0.0128], ["C", 0.4964, 0.3306, 0.0159], ["C", 0.6653, 0.6642, 0.0164], ["C", 0.8308, 0.9922, 0.0131], ["C", 0.6703, 0.166, 0.0142], ["C", 0.8256, 0.497, 0.015], ["C", 0.9997, 0.8305, 0.0128], ["C", 0.0025, 0.3306, 0.0164], ["Si", 0.1649, 0.6653, 0.0574], ["Si", 0.334, 0.9989, 0.057], ["Si", 0.1662, 0.1655, 0.0583], ["Si", 0.334, 0.5004, 0.0584], ["Si", 0.4981, 0.8303, 0.0573], ["Si", 0.4994, 0.3334, 0.0588], ["Si", 0.6664, 0.6665, 0.0587], ["Si", 0.8329, 0.9979, 0.0575], ["Si", 0.6675, 0.1668, 0.0581], ["Si", 0.8315, 0.4997, 0.0584], ["Si", 0.9999, 0.8328, 0.0573], ["Si", 0.0007, 0.3332, 0.0589], ["C", 0.1667, 0.5, 0.0726], ["C", 0.3333, 0.8333, 0.0726], ["C", 0.1667, 1.0, 0.0726], ["C", 0.3333, 0.3333, 0.0726], ["C", 0.5, 0.6667, 0.0726], ["C", 0.5, 0.1667, 0.0726], ["C", 0.6667, 0.5, 0.0726], ["C", 0.8333, 0.8333, 0.0726], ["C", 0.6667, 1.0, 0.0726], ["C", 0.8333, 0.3333, 0.0726], ["C", 0.0, 0.6667, 0.0726], ["C", 0.0, 0.1667, 0.0726], ["Si", 0.1667, 0.5, 0.1163], ["Si", 0.3333, 0.8333, 0.1163], ["Si", 0.1667, 1.0, 0.1163], ["Si", 0.3333, 0.3333, 0.1163], ["Si", 0.5, 0.6667, 0.1163], ["Si", 0.5, 0.1667, 0.1163], ["Si", 0.6667, 0.5, 0.1163], ["Si", 0.8333, 0.8333, 0.1163], ["Si", 0.6667, 1.0, 0.1163], ["Si", 0.8333, 0.3333, 0.1163], ["Si", 0.0, 0.6667, 0.1163], ["Si", 0.0, 0.1667, 0.1163], ["C", 0.1667, 0.6667, 0.1309], ["C", 0.3333, 0.0, 0.1309], ["C", 0.1667, 0.1667, 0.1309], ["C", 0.3333, 0.5, 0.1309], ["C", 0.5, 0.8333, 0.1309], ["C", 0.5, 0.3333, 0.1309], ["C", 0.6667, 0.6667, 0.1309], ["C", 0.8333, 0.0, 0.1309], ["C", 0.6667, 0.1667, 0.1309], ["C", 0.8333, 0.5, 0.1309], ["C", 0.0, 0.8333, 0.1309], ["C", 0.0, 0.3333, 0.1309], ["Si", 0.1667, 0.6667, 0.1745], ["Si", 0.3333, 0.0, 0.1745], ["Si", 0.1667, 0.1667, 0.1745], ["Si", 0.3333, 0.5, 0.1745], ["Si", 0.5, 0.8333, 0.1745], ["Si", 0.5, 0.3333, 0.1745], ["Si", 0.6667, 0.6667, 0.1745], ["Si", 0.8333, 0.0, 0.1745], ["Si", 0.6667, 0.1667, 0.1745], ["Si", 0.8333, 0.5, 0.1745], ["Si", 0.0, 0.8333, 0.1745], ["Si", 0.0, 0.3333, 0.1745], ["C", 1.0, 0.5, 0.1889], ["C", 0.1667, 0.8333, 0.1889], ["C", 0.0, 0.0, 0.1889], ["C", 0.1667, 0.3333, 0.1889], ["C", 0.3333, 0.6667, 0.1889], ["C", 0.3333, 0.1667, 0.1889], ["C", 0.5, 0.5, 0.1889], ["C", 0.6667, 0.8333, 0.1889], ["C", 0.5, 1.0, 0.1889], ["C", 0.6667, 0.3333, 0.1889], ["C", 0.8333, 0.6667, 0.1889], ["C", 0.8333, 0.1667, 0.1889], ["Si", 1.0, 0.5, 0.2326], ["Si", 0.1667, 0.8333, 0.2326], ["Si", 0.0, 0.0, 0.2326], ["Si", 0.1667, 0.3333, 0.2326], ["Si", 0.3333, 0.6667, 0.2326], ["Si", 0.3333, 0.1667, 0.2326], ["Si", 0.5, 0.5, 0.2326], ["Si", 0.6667, 0.8333, 0.2326], ["Si", 0.5, 1.0, 0.2326], ["Si", 0.6667, 0.3333, 0.2326], ["Si", 0.8333, 0.6667, 0.2326], ["Si", 0.8333, 0.1667, 0.2326], ["C", 0.1667, 0.6667, 0.2472], ["C", 0.3333, 0.0, 0.2472], ["C", 0.1667, 0.1667, 0.2472], ["C", 0.3333, 0.5, 0.2472], ["C", 0.5, 0.8333, 0.2472], ["C", 0.5, 0.3333, 0.2472], ["C", 0.6667, 0.6667, 0.2472], ["C", 0.8333, 0.0, 0.2472], ["C", 0.6667, 0.1667, 0.2472], ["C", 0.8333, 0.5, 0.2472], ["C", 0.0, 0.8333, 0.2472], ["C", 0.0, 0.3333, 0.2472], ["H", 0.1667, 0.6667, 0.2719], ["H", 0.3333, 0.0, 0.2719], ["H", 0.1667, 0.1667, 0.2719], ["H", 0.3333, 0.5, 0.2719], ["H", 0.5, 0.8333, 0.2719], ["H", 0.5, 0.3333, 0.2719], ["H", 0.6667, 0.6667, 0.2719], ["H", 0.8333, 0.0, 0.2719], ["H", 0.6667, 0.1667, 0.2719], ["H", 0.8333, 0.5, 0.2719], ["H", 0.0, 0.8333, 0.2719], ["H", 0.0, 0.3333, 0.2719], ["O", 0.6683, 0.3588, 0.77], ["O", 0.6531, 0.7904, 0.9614], ["O", 0.9502, 0.1221, 0.7326], ["Si", 0.0069, 0.0301, 0.713], ["O", 0.6567, 0.9993, 0.8445], ["O", 0.4463, 0.8791, 0.7143], ["O", 0.4152, 0.5729, 0.7166], ["O", 0.3501, 0.1988, 0.9622], ["O", 0.1592, 0.0629, 0.7283], ["O", 0.2036, 0.3335, 0.8647], ["O", 0.8513, 0.4904, 0.8171], ["Si", 0.9832, 0.3447, 0.6836], ["O", 0.8842, 0.8654, 0.7187], ["O", 0.3298, 0.6767, 0.671], ["Si", 0.8377, 0.42, 0.7827], ["O", 0.8564, 0.9629, 0.916], ["P", 0.589, 0.7205, 0.7765], ["Si", 0.9221, 0.6444, 0.8372], ["O", 0.3638, 0.179, 0.6702], ["O", 0.9385, 0.6559, 0.7214], ["O", 0.6219, 0.3126, 0.9631], ["O", 0.3312, 0.1786, 0.8682], ["Si", 0.3186, 0.4985, 0.8769], ["O", 0.0534, 0.3859, 0.9231], ["Si", 0.9947, 0.9548, 0.8172], ["Si", 0.229, 0.7398, 0.869], ["O", 0.1318, 0.3455, 0.6718], ["O", 0.9782, 0.612, 0.923], ["O", 0.7501, 0.2194, 0.9227], ["Si", 0.6606, 0.6524, 0.9458], ["O", 0.9231, 0.4319, 0.9662], ["O", 0.9855, 0.5544, 0.768], ["Si", 0.5017, 0.2751, 0.875], ["O", 0.8509, 0.9689, 0.8128], ["O", 0.562, 0.9548, 0.9009], ["Si", 0.5098, 0.2755, 0.7532], ["O", 0.8057, 0.6637, 0.9628], ["O", 0.1059, 0.0363, 0.7892], ["Si", 0.0687, 0.6871, 0.7444], ["O", 0.0373, 0.8719, 0.9156], ["P", 0.5486, 0.9408, 0.7433], ["O", 0.4768, 0.5693, 0.8638], ["Si", 0.838, 0.7074, 0.7062], ["O", 0.8559, 0.2754, 0.7749], ["O", 0.5149, 0.0494, 0.6696], ["O", 0.8491, 0.6912, 0.6695], ["Si", 0.5131, 0.1917, 0.6838], ["O", 0.6915, 0.0775, 0.732], ["O", 0.9336, 0.3416, 0.7186], ["O", 0.4641, 0.0952, 0.9302], ["O", 0.0832, 0.6878, 0.8502], ["O", 0.0664, 0.0438, 0.8495], ["P", 0.0899, 0.7625, 0.9257], ["O", 0.2504, 0.6021, 0.8718], ["O", 0.6239, 0.7768, 0.6729], ["Si", 0.8609, 0.2032, 0.7418], ["O", 0.6541, 0.3311, 0.6687], ["O", 0.0318, 0.0123, 0.9606], ["O", 0.5219, 0.5119, 0.9636], ["O", 0.1548, 0.85, 0.759], ["Si", 0.6026, 0.0632, 0.9291], ["P", 0.3664, 0.4699, 0.7458], ["Si", 0.1779, 0.173, 0.8711], ["O", 0.8777, 0.1736, 0.9644], ["O", 0.8219, 0.6343, 0.8654], ["O", 0.5918, 0.4293, 0.8606], ["O", 0.6574, 0.6325, 0.9098], ["O", 0.6684, 0.6114, 0.7133], ["O", 0.277, 0.6087, 0.9612], ["Si", 0.5346, 0.9991, 0.866], ["O", 0.2137, 0.8369, 0.6732], ["P", 0.0011, 0.9946, 0.9246], ["P", 0.4847, 0.2391, 0.9423], ["O", 0.4837, 0.9631, 0.7708], ["O", 0.429, 0.586, 0.7732], ["Si", 0.9022, 0.3069, 0.9417], ["O", 0.7081, 0.778, 0.8563], ["O", 0.5029, 0.3255, 0.9134], ["O", 0.9945, 0.4898, 0.6685], ["O", 0.2224, 0.8038, 0.9042], ["Si", 0.2128, 0.4587, 0.9402], ["Si", 0.5502, 0.622, 0.6924], ["O", 0.5608, 0.1635, 0.8689], ["O", 0.5711, 0.791, 0.8059], ["Si", 0.2, 0.0212, 0.7617], ["O", 0.5244, 0.2101, 0.7203], ["O", 0.9579, 0.7885, 0.8171], ["O", 0.1603, 0.8214, 0.9588], ["O", 0.4621, 0.3976, 0.7461], ["O", 0.8484, 0.1962, 0.669], ["O", 0.0184, 0.037, 0.6748], ["O", 0.1268, 0.131, 0.9083], ["O", 0.6028, 0.825, 0.7483], ["O", 0.4908, 0.4916, 0.6679], ["Si", 0.2927, 0.7694, 0.6956], ["Si", 0.7001, 0.8832, 0.8317], ["O", 0.1865, 0.6724, 0.7229], ["O", 0.1856, 0.3337, 0.9649], ["O", 0.3722, 0.8802, 0.8552], ["O", 0.3689, 0.1415, 0.7694], ["O", 0.7039, 0.6846, 0.7762], ["Si", 0.6533, 0.6108, 0.871], ["O", 0.3281, 0.4834, 0.9144], ["O", 0.2112, 0.3753, 0.7487], ["O", 0.572, 0.9954, 0.9635]]}, "definitions": "The barrier for holes is the channel's valence edge less the insulator's, and that for electrons is the insulator's conduction edge less the channel's. By our own rule, the glass's valence edge passes over one filled level for every 20 anions, which in oxides usually puts it 0.2 to 0.7 eV under the highest, and with nitrogen can put it further. Its conduction edge passes over up to as many empty levels that are spread over fewer than ten atoms.", "run_times": ["r²SCAN and HSE06 on the channel's crystal (8 atoms): 8 s on 16 vCPUs (Intel Xeon).", "melt, quench and vibrations of the glass with PET-MAD, 6 runs (124 atoms): 1,257 to 6,115 s each on 4 vCPUs (AMD EPYC, Intel Xeon).", "r²SCAN relaxation of the glass in the DFT code, 6 runs (124 atoms): 129 to 330 s each on 16 vCPUs (AMD EPYC, Intel Xeon).", "levels of the glass in the DFT code, once with HSE06 and twice with dielectric-dependent PBE0, 6 runs (124 atoms): 301 to 378 s each on 16 vCPUs (AMD EPYC).", "melt and quench of the insulator on the channel with PET-MAD, 10 runs (273 atoms): 1,399 to 3,862 s each on 16 vCPUs (AMD EPYC, Intel Xeon).", "r²SCAN relaxation of the stack in the DFT code, 10 runs (369 atoms): 152 to 382 s each on 16 vCPUs (AMD EPYC, Intel Xeon)."]}